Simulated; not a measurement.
{"formula": "C16H13ClO2", "space_group": "P2_1", "property": "Bader charges", "method": {"name": "r²SCAN+rVV10, with Bader's analysis of the density", "program": "our DFT code", "known_error": "In our tests on over 100 crystals, our DFT code's and VASP's mean charges of an element differed by 0.01 e in the median, and by about 0.3 e at most, in perchlorates, where our DFT code's match a calculation with all the electrons."}, "notes": ["Sites are numbered by element in the order of the structure's list, and are given only where an element's atoms differ by 0.05 e or more.", "A Bader charge is not an oxidation state: in a salt it's usually smaller, and in an alloy it also counts how the atoms share the space.", "Our own script averages the atoms' charges, and gives any maximum of the density on a bond between two like atoms of a non-metal or metalloid to those atoms.", "The remaining notes are on the crystal's structure and ground state.", "In a crystal of molecules, the gap in r²SCAN+rVV10 was typically 35 to 45% narrower than by G₀W₀ in our tests."], "values": {"mean_charges_e": {"C": 0.11, "H": 0.07, "O": -1.18, "Cl": -0.27}, "charges_of_unlike_sites_e": {"C1": -0.03, "C2": 0.02, "C3": -0.06, "C4": 0.01, "C5": 0.41, "C6": 0.99, "C7": 0.03, "C8": -0.03, "C9": 0.0, "C10": -0.03, "C11": -0.03, "C12": 0.52, "C13": -0.03, "C14": -0.03, "C15": -0.03, "C16": -0.01, "H1": 0.09, "H2": 0.08, "H3": 0.09, "H4": 0.05, "H5": 0.06, "H6": 0.05, "H7": 0.09, "H8": 0.05, "H9": 0.1, "H10": 0.07, "H11": 0.05, "H12": 0.09, "H13": 0.06}, "mean_basin_volumes_Å3": {"C": 10.2, "H": 6.2, "O": 16.1, "Cl": 30.8}}, "structure": {"cell": {"a": 10.246, "b": 3.765, "c": 16.68, "beta": 107.15}, "sites": [["C", "2a", 0.0057, 0.0103, 0.2502], ["C", "2a", 0.1087, 1, 0.4063], ["C", "2a", 0.1159, 0.3663, 0.7537], ["C", "2a", 0.114, 0.0968, 0.3261], ["C", "2a", 0.1312, 0.5619, 0.0683], ["C", "2a", 0.2153, 0.2716, 0.8346], ["C", "2a", 0.2186, 0.0763, 0.4752], ["C", "2a", 0.2305, 0.271, 0.3184], ["C", "2a", 0.3348, 0.2488, 0.4681], ["C", "2a", 0.3395, 0.3446, 0.3886], ["C", "2a", 0.3592, 0.2257, 0.8367], ["C", "2a", 0.3613, 0.6917, 0.1461], ["C", "2a", 0.4104, 0.3483, 0.7724], ["C", "2a", 0.4106, 0.5551, 0.0826], ["C", "2a", 0.4509, 0.0756, 0.9079], ["C", "2a", 0.4519, 0.8315, 0.2192], ["H", "2a", 0.027, 0.0673, 0.1913], ["H", "2a", 0.0219, 0.8583, 0.415], ["H", "2a", 0.0314, 0.6076, 0.0772], ["H", "2a", 0.1435, 0.3144, 0.6969], ["H", "2a", 0.1395, 0.6965, 0.012], ["H", "2a", 0.1488, 0.2785, 0.0626], ["H", "2a", 0.234, 0.3497, 0.2566], ["H", "2a", 0.3434, 0.4695, 0.7165], ["H", "2a", 0.3419, 0.4386, 0.0265], ["H", "2a", 0.4185, 0.3091, 0.5235], ["H", "2a", 0.4292, 0.4776, 0.3812], ["H", "2a", 0.4111, 0.9752, 0.9569], ["H", "2a", 0.4111, 0.9346, 0.2675], ["O", "2a", 0.1795, 0.234, 0.8986], ["O", "2a", 0.2278, 0.7025, 0.1421], ["Cl", "2a", 0.2139, 0.9402, 0.5742]], "relaxed_in": "r²SCAN+rVV10", "starting_structure": "a measured one from the Crystallography Open Database"}, "ground_state": {"method": "r²SCAN+rVV10", "program": "our DFT code", "energy_above_hull_meV_per_atom": 221, "magnetic_order": "none"}, "notes_on_the_results": {"notes": ["The remaining notes are on the crystal's structure and ground state.", "Its volume ends 5% smaller than in the measured structure from which it began. The calculation leaves out thermal and zero-point expansion."]}, "run_times": {"this_property": ["Our DFT code, r²SCAN+rVV10 single point with Bader charges (64 atoms, 60 k-points): 20 s on 16 vCPUs (AMD EPYC)."]}}